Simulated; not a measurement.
{"material": "AlN with In on 8.33% of the cation sites, stress-free", "series": ["AlN with 4 X on cation sites, in a cell of 48 formula units, stress-free: the element X changes", "AlN with n In on cation sites, in a cell of 48 formula units, stress-free: the number n changes", "Wurtzites with 4 In on cation sites, in a cell of 48 formula units, stress-free: the host changes", "AlN with 4 In on cation sites, in a cell of 48 formula units, stress-free: the dopants' arrangement changes"], "method": "Plane-wave PAW DFT in our DFT code, with static nuclei, in a neutral periodic cell of 48 formula units, Al44In4N48. Structures were searched with the learned potential PET-MAD, which also proposed the steps, and relaxed on r²SCAN+rVV10's forces at the k-point (¼, ¼, ¼). Values in r²SCAN, PBEsol and LDA are each relaxed again in that functional, on its own lattice, and HSE06's are single points on the r²SCAN+rVV10 structures. Energies, gaps and charges are taken on four k-points that include Γ, after a search for lower electronic states, which also tries spin in the main method, and in the others if the gap is narrow. A gap is between the last filled and the first empty level there, a defect's included. The smooth cutoff is centred at 570 eV, or 510 eV in HSE06. The cell's size and c/a are free, and it keeps its hexagonal shape. The cations are in one fixed quasi-random arrangement. Coordinations are Hoppe's effective ones, with their weighted bond lengths. The dopants' and vacancies' sites aren't searched again in the reversed state, so it can differ in energy. Uniform reversal is a climbing elastic band on which the columns of atoms along c are held in step. The atoms are otherwise free. A barrier is its top over the starting state. That top wasn't tested for a second unstable direction, so a lower way may lie beside it. The polarisation is half the charge that a reversal moves along c, by Berry phases. Those phases, and the images' and the reversed state's energies, are at (¼, ¼, ¼). The steepest slope is the field along c at which the band's own path would run downhill throughout. Nothing is relaxed in a field, so it only estimates the intrinsic coercive field. Real films switch by nuclei and moving walls, at lower fields. The free path holds no atoms, and its barrier depends on the cell's size. It was searched with PET-MAD, on which its way between the saddles rests. The other methods have only the saddle that is highest in the main one.", "known_errors": ["The checks against measurements give mean differences, for r²SCAN+rVV10 unless another method is named. Our marks were set beforehand. A value's is in brackets, and changes between compositions or stresses have to be within 50% of their size, with 80% going the right way.", "The polarisation, against the remanent one of AlScN, AlBN, AlYN, AlGdN, GaScN and ZnMgO films: 7% off on 15 values (mark 10%); the changes are 37% off; 6 of 6 go the right way. This met our marks.", "The steepest slope of a uniform reversal's energy against its polarisation, in stress-free cells, against alloy films' coercive fields: 4.0 times as large on 9 values (mark 50%). This missed our marks. In clamped AlScN it's 6 times. Films switch by nuclei and moving walls.", "That slope's relative changes, against those of coercive fields: the changes are 39% off; 12 of 14 go the right way. This met our marks.", "Barriers have no measured values. Other dopants weren't checked, nor the effects of vacancies.", "VASP's r²SCAN+rVV10 differs by 1% on 6 barriers (of 228 meV per formula unit on average).", "In undoped crystals, on 24 barriers (of 409 meV per formula unit on average), the differences from the RPA are 3% for r²SCAN+rVV10, 4% for r²SCAN, 8% for PBEsol, 4% for LDA and 2% for HSE06.", "The free path is searched twice, the second time harder, and the lower sound one is kept. ", "Our DFT code warns that the Berry phases' mesh is coarse, but 2×2×4 k-points changed 7 polarisations by 0.2% at most.", "Another quasi-random arrangement of the dopants changed 12 uniform barriers by 4% on average, and 19 meV per formula unit at most."], "starting_state": {"r²SCAN+rVV10": {"a_A": 3.138, "c_A": 5.037, "c_over_a": 1.605, "mean_u": 0.3812, "least_and_most_buckling_of_a_column_A": [0.49, 0.65], "volume_per_cation_site_A3": 21.48, "by_element": {"Al": {"coordination": 4.0, "bond_A": 1.895, "bader_charge_e": 2.5}, "In": {"coordination": 4.0, "bond_A": 2.106, "bader_charge_e": 1.55}, "N": {"coordination": 3.9, "bond_A": 1.903, "bader_charge_e": -2.42}}}, "gap_eV": {"r²SCAN+rVV10": 4.01, "HSE06": 4.79}}, "uniform_reversal": {"by the layered hexagonal structure": {"motion": "Each buckled layer flattens, and buckles the other way.", "barrier_meV_per_formula_unit": {"r²SCAN+rVV10": 266.4, "r²SCAN": 276.1, "PBEsol": 233.7, "LDA": 235.8, "HSE06": 265.7}, "polarisation_uC_per_cm2": {"r²SCAN+rVV10": 132.5, "r²SCAN": 132.3, "PBEsol": 131.7, "LDA": 133.9}, "steepest_slope_as_a_field_there_and_back_MV_per_cm": {"r²SCAN+rVV10": [33.8, 33.8], "r²SCAN": [34.5, 34.5], "PBEsol": [29.7, 30.0], "LDA": [30.7, 30.7]}, "reversed_state's_energy_meV_per_formula_unit": {"r²SCAN+rVV10": 0.1, "r²SCAN": 0.1, "PBEsol": 0.0, "LDA": 0.0}, "r²SCAN+rVV10": {"anions'_mean_travel_against_the_cations_A": 1.197, "effective_charge_of_an_anion_over_that_travel_e": -2.97, "images": {"charge_switched_uC_per_cm2": [0.0, 8.1, 19.1, 35.4, 59.0, 91.0, 133.2, 174.8, 206.6, 230.1, 246.2, 257.0, 265.1], "energy_meV_per_formula_unit": [0.0, 19.3, 67.4, 138.1, 213.1, 260.6, 266.7, 260.0, 211.7, 136.8, 66.9, 19.4, 0.1], "largest_force_left_eV_per_A": 0.04}}, "top": {"r²SCAN+rVV10": {"a_A": 3.323, "c_A": 4.232, "c_over_a": 1.273, "mean_u": 0.5006, "least_and_most_buckling_of_a_column_A": [0.0, 0.0], "volume_per_cation_site_A3": 20.23, "by_element": {"Al": {"coordination": 4.5, "bond_A": 1.949, "bader_charge_e": 2.52}, "In": {"coordination": 4.9, "bond_A": 2.139, "bader_charge_e": 1.66}, "N": {"coordination": 4.5, "bond_A": 1.959, "bader_charge_e": -2.45}}}, "gap_eV": {"r²SCAN+rVV10": 3.29, "HSE06": 4.05}}}}, "lowest_free_path_found": {"search": "PET-MAD relaxed 10 paths, towards 1 reversed state. The one that was kept, by its r²SCAN+rVV10 top, began as the route by the layered hexagonal structure, taken by single columns. It has 22 high summits in PET-MAD, of which r²SCAN+rVV10 refined 1.", "barrier_meV_per_formula_unit": {"r²SCAN+rVV10": 92.8, "r²SCAN": 88.7, "PBEsol": 90.8, "LDA": 94.7, "HSE06": 88.9}, "r²SCAN+rVV10": {"barrier_eV_per_cell": 4.45, "barrier_over_the_lowest_uniform_one": 0.35, "columns_at_the_top": {"under a fifth of the way": 7, "on their way": 1, "over four fifths of the way": 16}}, "top": {"r²SCAN+rVV10": {"a_A": 3.149, "c_A": 5.108, "c_over_a": 1.622, "mean_u": 0.5434, "least_and_most_buckling_of_a_column_A": [-0.67, 0.65], "volume_per_cation_site_A3": 21.93, "by_element": {"Al": {"coordination": 3.9, "bond_A": 1.889, "bader_charge_e": 2.5}, "In": {"coordination": 4.0, "bond_A": 2.105, "bader_charge_e": 1.57}, "N": {"coordination": 3.8, "bond_A": 1.898, "bader_charge_e": -2.42}}}, "gap_eV": {"r²SCAN+rVV10": 3.7, "HSE06": 4.46}}}, "changes": {"from": "AlN, stress-free", "the barrier to uniform reversal by the layered hexagonal structure, in meV per formula unit": {"r²SCAN+rVV10": 40.2, "r²SCAN": 41.3, "PBEsol": 39.2, "LDA": 41.7, "HSE06": 42.1, "methods_agree_on_the_sign": "yes"}, "the barrier on the lowest free path found, in meV per formula unit": {"r²SCAN+rVV10": -2.2, "r²SCAN": -2.7, "PBEsol": -1.7, "LDA": -1.3, "HSE06": -3.1, "methods_agree_on_the_sign": "too close to tell"}, "the polarisation that reverses by the layered hexagonal structure, in μC/cm²": {"r²SCAN+rVV10": -2.5, "r²SCAN": -2.4, "PBEsol": -2.1, "LDA": -2.1, "methods_agree_on_the_sign": "yes"}}, "r²SCAN+rVV10_structure_at_the_top_by_the_layered_hexagonal_structure": {"cell_A": [[9.969, 0.0, 0.0], [0.0, 11.511, 0.0], [0.0, 0.0, 8.463]], "fractional_positions": {"Al": "0.9986 0.0018 0.9700; 0.1644 0.2500 0.9707; 0.0004 0.1666 0.2185; 0.1618 0.4156 0.2145; 0.9960 0.0014 0.4705; 0.1623 0.2503 0.4696; 0.9999 0.1667 0.7217; 0.1593 0.4157 0.7261; 0.9980 0.5001 0.9705; 0.1633 0.7505 0.9697; 0.0023 0.6661 0.2188; 0.1616 0.9157 0.2142; 0.9956 0.4997 0.4701; 0.1611 0.7507 0.4712; 0.0001 0.6653 0.7219; 0.1612 0.9161 0.7263; 0.3315 0.9999 0.9701; 0.5018 0.2447 0.9746; 0.3308 0.1688 0.2136; 0.5028 0.4117 0.2155; 0.5044 0.2448 0.4645; 0.3305 0.1663 0.7262; 0.3296 0.5019 0.9733; 0.4986 0.7523 0.9647; 0.3293 0.6720 0.2140; 0.5012 0.9197 0.2138; 0.5012 0.7528 0.4764; 0.3291 0.6734 0.7270; 0.5035 0.9181 0.7267; 0.6696 0.9999 0.9699; 0.8343 0.2486 0.9703; 0.6698 0.1645 0.2183; 0.8369 0.4119 0.2183; 0.6721 0.9995 0.4704; 0.8344 0.2486 0.4697; 0.6703 0.1626 0.7215; 0.8378 0.4143 0.7216; 0.6718 0.4982 0.9696; 0.8373 0.7524 0.9654; 0.8365 0.9197 0.2187; 0.6749 0.4977 0.4699; 0.8379 0.7527 0.4755; 0.6702 0.6690 0.7213; 0.8352 0.9181 0.7218", "In": "0.3317 0.9993 0.4701; 0.5004 0.4137 0.7217; 0.3309 0.5019 0.4683; 0.6677 0.6687 0.2201", "N": "0.9996 0.0030 0.2179; 0.1645 0.2499 0.2171; 0.9999 0.1654 0.4714; 0.1499 0.4105 0.4688; 0.9992 0.0021 0.7232; 0.1653 0.2502 0.7238; 0.9993 0.1669 0.9694; 0.1626 0.4157 0.9728; 0.9978 0.5011 0.2180; 0.1639 0.7500 0.2173; 0.9999 0.6639 0.4728; 0.1490 0.9108 0.4696; 0.9983 0.5000 0.7230; 0.1626 0.7519 0.7243; 0.9991 0.6654 0.9686; 0.1627 0.9164 0.9716; 0.3312 0.0007 0.2071; 0.5011 0.2440 0.2167; 0.3316 0.1819 0.4692; 0.5159 0.4087 0.4563; 0.3303 0.9984 0.7337; 0.5016 0.2317 0.7226; 0.3312 0.1682 0.9713; 0.5009 0.4146 0.9814; 0.3314 0.5019 0.2077; 0.4862 0.7588 0.2174; 0.3318 0.6841 0.4725; 0.5161 0.9130 0.4730; 0.3166 0.5082 0.7348; 0.4994 0.7512 0.7244; 0.3316 0.6705 0.9694; 0.5022 0.9189 0.9679; 0.6688 0.9989 0.2175; 0.8354 0.2476 0.2209; 0.6699 0.1638 0.4680; 0.8359 0.4137 0.4702; 0.6702 0.9992 0.7234; 0.8334 0.2487 0.7196; 0.6701 0.1655 0.9723; 0.8359 0.4132 0.9703; 0.6713 0.4869 0.2172; 0.8497 0.7586 0.2219; 0.6680 0.6664 0.4832; 0.8344 0.9180 0.4718; 0.6827 0.5050 0.7226; 0.8372 0.7530 0.7196; 0.6685 0.6682 0.9583; 0.8346 0.9172 0.9694"}}, "run_times": ["one route's r²SCAN+rVV10 relaxations and elastic bands in our DFT code, with starts and steps from PET-MAD (96 atoms): 657 s on 4 vCPUs (AMD EPYC).", "a search for paths with PET-MAD, and its r²SCAN+rVV10 saddles in our DFT code (96 atoms): 2,577 s on 8 vCPUs (AMD EPYC).", "a search for paths with PET-MAD, and its r²SCAN+rVV10 saddles in our DFT code (96 atoms): 4,263 s on 16 vCPUs (AMD EPYC).", "r²SCAN+rVV10 single points in our DFT code, with a search for lower electronic states and Bader charges (96 atoms): 316 s on 8 vCPUs (AMD EPYC).", "the phases, bands and saddle relaxed again in r²SCAN, in our DFT code, with steps from PET-MAD (96 atoms): 338 s on 4 vCPUs (AMD EPYC).", "r²SCAN single points in our DFT code, with a search for lower electronic states (96 atoms): 59 s on 8 vCPUs (AMD EPYC).", "the phases, bands and saddle relaxed again in PBEsol, in our DFT code, with steps from PET-MAD (96 atoms): 352 s on 4 vCPUs (AMD EPYC).", "PBEsol single points in our DFT code, with a search for lower electronic states (96 atoms): 41 s on 8 vCPUs (AMD EPYC).", "the phases, bands and saddle relaxed again in LDA, in our DFT code, with steps from PET-MAD (96 atoms): 316 s on 4 vCPUs (AMD EPYC).", "LDA single points in our DFT code, with a search for lower electronic states (96 atoms): 35 s on 8 vCPUs (AMD EPYC).", "HSE06 single points in our DFT code, with a search for lower electronic states (96 atoms): 31 s on one H200.", "r²SCAN+rVV10 single points in our DFT code, with a search for lower electronic states and Berry phases (96 atoms): 92 s on 8 vCPUs (AMD EPYC).", "r²SCAN single points in our DFT code, with a search for lower electronic states and Berry phases (96 atoms): 83 s on 8 vCPUs (AMD EPYC).", "PBEsol single points in our DFT code, with a search for lower electronic states and Berry phases (96 atoms): 65 s on 8 vCPUs (AMD EPYC).", "LDA single points in our DFT code, with a search for lower electronic states and Berry phases (96 atoms): 50 s on 8 vCPUs (AMD EPYC)."]}